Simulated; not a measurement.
{"formula": "Be(NH3)4Cl2", "space_group": "Pna2_1", "property": "effective masses", "method": {"name": "r²SCAN+rVV10 without spin–orbit coupling or phonons, as the bare bands' conductivity masses, averaged over each edge's carriers at 300 K", "program": "The DFT code and BoltzTraP2 26.3.1"}, "notes": ["A carrier's mass is the harmonic mean over directions.", "The distance to the next band is the least at one k-point, among the states within 0.1 eV of the edge.", "Values are capped at 50 mₑ. A heavier mass is only rough, and the interpolation's noise can make it far too light.", "The remaining notes are on the crystal's structure and ground state.", "In a crystal of molecules, the gap in r²SCAN+rVV10 was typically 35 to 45% narrower than by G₀W₀ in our tests."], "caution": "Some of these results are doubtful; see the notes after them.", "structure": {"cell": {"a": 9.271, "b": 11.74, "c": 6.61}, "sites": [["Be", "4a", 0.2447, 0.0773, 0.0013], ["N", "4a", 0.0583, 0.0944, 0.0078], ["N", "4a", 0.1783, 0.6237, 0.7233], ["N", "4a", 0.1892, 0.6592, 0.3078], ["N", "4a", 0.2143, 0.4357, 0.4647], ["H", "4a", 0.0035, 0.0186, 1.0095], ["H", "4a", 0.0263, 0.1385, 0.1334], ["H", "4a", 0.0231, 0.1379, 0.8835], ["H", "4a", 0.0738, 0.6485, 0.7022], ["H", "4a", 0.0795, 0.656, 0.2959], ["H", "4a", 0.134, 0.404, 0.5533], ["H", "4a", 0.1754, 0.559, 0.8279], ["H", "4a", 0.186, 0.4179, 0.3177], ["H", "4a", 0.2172, 0.7424, 0.3338], ["H", "4a", 0.1974, 0.8855, -0.0064], ["H", "4a", 0.2322, 0.6895, 0.7894], ["H", "4a", 0.2673, 0.1401, 0.6703], ["Cl", "4a", 0.0319, 0.1819, 0.5002], ["Cl", "4a", 0.1487, 0.3887, 0.9851]], "relaxed_in": "r²SCAN+rVV10", "starting_structure": "a calculated one from the Materials Project"}, "values": {"electron_mass_mₑ": 0.46, "electron_masses_by_direction_mₑ": {"along c": 0.45, "along b": 0.47, "along a": 0.47}, "electron_density_of_states_mass_mₑ": 0.46, "effective_density_of_conduction_states_at_300_K_per_cm3": 7.8e+18, "conduction_bottom_at": "Γ", "distance_to_the_next_conduction_band_eV": 1.24, "hole_mass_mₑ": 18, "hole_masses_by_direction_mₑ": {"along c": 7.7, "along b": 45, "along a": "over 50"}, "hole_density_of_states_mass_mₑ": 16, "effective_density_of_valence_states_at_300_K_per_cm3": 1.7e+21, "valence_top_at": "Γ", "distance_to_the_next_valence_band_eV": 0.0}, "ground_state": {"method": "r²SCAN+rVV10", "program": "dft", "energy_above_hull_meV_per_atom": 0, "magnetic_order": "none"}, "notes_on_the_results": {"notes": ["Holes, whose edge lies at Γ: 7.67 mₑ along c, 44.8 along b and 62 along a, with a harmonic mean of 17.8. Their density-of-states mass, with all bands and valleys, is 16.5 mₑ. Two bands meet at the edge, to within 5 meV."], "on_the_method": {"known_error": "We have no test on crystals of molecules or on bands as narrow as its holes', whose masses depend strongly on the functional, and whose real carriers often hop as small polarons."}}, "run_times": {"this_property": ["r²SCAN+rVV10 single point with band energies, 5 runs (76 atoms, 18 k-points): from 22 s (bands at 24 k-points) to 2.7 min (bands at 320 k-points) on 16 vCPUs, summing to 6.4 min.", "BoltzTraP2, band interpolation and Boltzmann transport (76 atoms, 25 bands, 166 irreducible k-points): 6 s on 4 vCPUs (Intel Xeon).", "Together these used 1.7 vCPU-hours."]}}